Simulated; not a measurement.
{"material": "amorphous In₉₂Zn₈ oxide", "family": "amorphous oxide semiconductors", "design": {"base": "In", "second": "Zn", "second_percent": 8, "third": null, "third_percent": 0, "fourth": null, "fourth_percent": 0}, "nominal_atomic_percent": {"In": 37.4, "O": 59.35, "Zn": 3.25}, "method": "One cell of this glass, which learned potentials quenched from the melt and DFT then relaxed. One cell's values scatter about the glass's. Springs kept the hot anions from pairing. So fast a quench leaves more disorder than a real glass has, and the composition may really crystallise or unmix. VASP then calculated the cells in r²SCAN+rVV10 at one k-point, without spin. A cell counts as relaxed if no force is over 0.15 eV/Å. A learned potential proposes how the ions follow a strain or a field, and directions in which it slides are pinned. That can leave one cell's modulus a fifth too high. The moduli are Voigt's averages, an upper bound. Neighbours are counted within 1.32 times the cation's usual distance to its three nearest anions, and their means are over the cations. The mean bond length averages each kind of bond's median. The formation energy is from the elements' crystals and molecules, whose runs had their own cutoff and k-meshes, with no correction. The electrons' responses are plain r²SCAN's. ε∞ is from our DFT code, by perturbation theory on a 3×3×3 mesh, with the cells as VASP had relaxed them. The ions' part of κ is VASP's, with Born charges from a finite field at one k-point. The spectrum is VASP's, of independent electrons on a 3×3×3 mesh, with the empty bands raised by HSE06's shift. Tauc's line is fitted where α is 30,000 to 200,000 per cm, and no gap is given where it ends well below the cells' lowest transitions. The index is at 633 nm, from our DFT code's ε∞, with that spectrum's dispersion.", "check_against_measurements": {"summary": "Against measurements on dense films and bulk glasses of oxides and oxynitrides, this method's mean error, and its root-mean-square error in a change, were: density 1% low and 5% (45 cases); Young's modulus 18% low and 21% (29 cases); index 1% high and 3% (34 cases); dielectric constant κ 3% low and 37% (76 cases); Tauc gap 13% low and 23% (31 cases, and 1 with no value). Over amorphous materials of all sorts, they were 1% high and 2% for 50 bond lengths, and 1% high and 13% for 53 coordination numbers. No formation energy or thermal conductivity was compared. Those cases had ε∞ from VASP's finite field at one k-point, so the index and κ with our DFT code's ε∞ haven't been compared with measurements.", "properties": {"density": {"bar": "met", "least_change_taken_as_resolved": "12%"}, "Young's modulus": {"bar": "missed, with an error in a change of 21% (23% among films), against a bar of 11% and 64% for predicting no change", "least_change_taken_as_resolved": "26%"}, "refractive index": {"bar": "missed, with an error in a change of 4.1% among films, against a bar of 3.5% and 19% for predicting no change", "least_change_taken_as_resolved": "7%"}, "dielectric constant κ": {"bar": "missed, with an error in a change of 37% (45% among films), against a bar of 15% and 90% for predicting no change", "least_change_taken_as_resolved": "57%"}, "mean bond length": {"bar": "missed, with an error in a change of 2.7% among films, against a bar of 2% and 22% for predicting no change", "least_change_taken_as_resolved": "4%"}, "mean coordination number": {"bar": "missed, with an error in a change of 13% (15% among films), against a bar of 10% and 69% for predicting no change", "least_change_taken_as_resolved": "17%"}}}, "atoms_in_the_cell": {"In": 38, "O": 60, "Zn": 3}, "density_g_per_cm3": 6.825, "youngs_modulus_gpa": 111.372, "mean_coordination": 5.463, "mean_bond_length_angstrom": 2.156, "formation_energy_ev_per_atom": -1.754, "static_dielectric_constant": 16.459, "refractive_index": 2.244, "bulk_modulus_gpa": 114.856, "shear_modulus_gpa": 41.607, "electronic_dielectric_constant": 4.605, "hse06_gap_between_levels_at_gamma_ev": 1.886, "failures": [], "structure_from_the_learned_potential": {"cubic_cell_side_angstrom": 11.042, "positions_angstrom": {"In": [[0.97, 2.293, 10.816], [2.226, 6.07, 3.562], [7.031, 5.158, 1.121], [5.619, 6.545, 3.913], [10.124, 6.425, 4.101], [8.254, 9.239, 4.308], [7.039, 0.477, 9.0], [6.24, 3.985, 8.962], [0.714, 0.947, 7.565], [8.219, 3.99, 3.9], [9.637, 10.924, 10.765], [3.357, 0.442, 1.306], [9.643, 5.492, 10.171], [4.489, 3.227, 3.151], [3.718, 3.849, 10.887], [6.064, 0.563, 4.087], [2.994, 0.638, 5.437], [2.516, 3.964, 7.237], [6.533, 2.022, 0.721], [1.304, 8.558, 0.549], [5.703, 9.454, 6.472], [9.195, 7.641, 1.389], [10.372, 8.8, 8.361], [9.215, 2.682, 8.772], [4.891, 6.59, 8.107], [4.085, 7.009, 0.524], [9.087, 1.153, 5.382], [0.064, 9.24, 5.156], [3.161, 9.105, 3.42], [7.532, 8.232, 9.678], [5.991, 3.246, 6.104], [2.414, 7.652, 6.375], [10.709, 5.692, 7.082], [7.853, 6.765, 6.622], [3.961, 9.556, 9.351], [6.275, 9.596, 1.16], [3.868, 1.482, 8.746], [1.0, 3.201, 4.395]], "O": [[2.472, 7.559, 2.087], [1.022, 4.743, 5.911], [7.883, 3.21, 1.871], [4.596, 10.262, 4.845], [4.009, 8.473, 7.487], [10.872, 1.298, 9.425], [10.967, 9.404, 10.291], [3.141, 0.177, 10.28], [8.398, 5.853, 2.771], [5.22, 2.526, 10.094], [8.306, 9.293, 0.489], [2.621, 2.392, 1.029], [0.397, 5.103, 3.067], [8.517, 9.976, 8.921], [6.697, 7.845, 5.084], [8.029, 6.64, 0.002], [0.927, 7.293, 4.779], [5.55, 8.441, 10.458], [5.134, 1.396, 2.297], [9.079, 5.297, 5.599], [7.17, 10.284, 2.904], [6.116, 0.159, 10.92], [9.868, 8.311, 3.152], [3.268, 5.865, 7.124], [10.657, 1.091, 1.19], [10.449, 4.38, 8.64], [2.823, 8.067, 10.276], [3.754, 7.267, 4.517], [5.334, 3.948, 1.33], [2.093, 9.646, 5.155], [6.429, 5.207, 7.196], [1.682, 10.161, 1.953], [2.705, 0.199, 7.552], [4.676, 1.987, 4.956], [10.884, 6.804, 0.433], [10.842, 10.235, 6.973], [4.97, 5.523, 9.916], [7.389, 10.671, 5.683], [4.341, 9.691, 1.84], [6.561, 7.942, 7.821], [10.708, 3.883, 0.397], [7.23, 2.367, 7.869], [6.041, 4.529, 4.258], [0.713, 7.417, 7.605], [4.505, 3.19, 7.57], [1.838, 1.315, 3.726], [8.327, 1.501, 10.363], [9.38, 8.044, 5.729], [10.037, 10.779, 4.183], [10.012, 2.021, 6.933], [2.916, 4.186, 3.948], [10.003, 2.738, 3.821], [7.401, 2.258, 4.81], [1.782, 2.253, 6.24], [2.726, 5.356, 0.778], [2.37, 3.09, 9.271], [9.13, 6.989, 8.495], [5.732, 6.831, 1.864], [5.325, 10.836, 8.119], [7.914, 4.188, 10.166]], "Zn": [[9.765, 2.737, 1.744], [0.4, 0.345, 2.831], [0.858, 5.237, 1.15]]}}, "structure_relaxed_by_dft": {"cubic_cell_side_angstrom": 11.033, "positions_angstrom": {"In": [[0.981, 2.285, 10.821], [2.228, 6.064, 3.542], [7.009, 5.156, 1.112], [5.615, 6.533, 3.913], [10.13, 6.406, 4.105], [8.251, 9.233, 4.309], [7.027, 0.473, 8.986], [6.239, 3.968, 8.937], [0.704, 0.957, 7.568], [8.204, 3.982, 3.892], [9.634, 10.915, 10.754], [3.353, 0.431, 1.305], [9.657, 5.486, 10.16], [4.446, 3.199, 3.135], [3.73, 3.855, 10.885], [6.062, 0.561, 4.079], [2.99, 0.632, 5.441], [2.496, 3.968, 7.249], [6.536, 1.996, 0.721], [1.283, 8.562, 0.552], [5.693, 9.445, 6.461], [9.168, 7.606, 1.414], [10.35, 8.814, 8.327], [9.21, 2.699, 8.779], [4.894, 6.598, 8.128], [4.078, 7.023, 0.529], [9.08, 1.151, 5.394], [0.068, 9.236, 5.147], [3.161, 9.098, 3.423], [7.532, 8.215, 9.669], [5.976, 3.236, 6.087], [2.422, 7.631, 6.363], [10.702, 5.712, 7.09], [7.84, 6.753, 6.61], [3.929, 9.554, 9.326], [6.27, 9.557, 1.154], [3.863, 1.482, 8.736], [0.99, 3.204, 4.407]], "O": [[2.464, 7.56, 2.085], [1.015, 4.756, 5.91], [7.877, 3.215, 1.859], [4.592, 10.245, 4.823], [4.008, 8.469, 7.472], [10.858, 1.31, 9.425], [10.988, 9.426, 10.246], [3.117, 0.186, 10.276], [8.383, 5.862, 2.771], [5.228, 2.515, 10.089], [8.313, 9.265, 0.491], [2.64, 2.4, 1.049], [0.393, 5.083, 3.064], [8.512, 9.964, 8.91], [6.693, 7.844, 5.072], [8.02, 6.612, 11.028], [0.937, 7.289, 4.766], [5.535, 8.416, 10.426], [5.13, 1.378, 2.288], [9.064, 5.284, 5.589], [7.17, 10.269, 2.891], [6.103, 0.132, 10.907], [9.869, 8.299, 3.165], [3.256, 5.865, 7.171], [10.656, 1.092, 1.183], [10.492, 4.378, 8.634], [2.805, 8.067, 10.269], [3.754, 7.254, 4.522], [5.327, 3.945, 1.34], [2.094, 9.643, 5.158], [6.41, 5.208, 7.175], [1.679, 10.156, 1.956], [2.689, 0.182, 7.56], [4.663, 1.978, 4.95], [10.873, 6.814, 0.441], [10.793, 10.264, 6.94], [4.992, 5.514, 9.932], [7.381, 10.66, 5.68], [4.333, 9.656, 1.821], [6.567, 7.937, 7.811], [10.706, 3.881, 0.391], [7.224, 2.356, 7.841], [6.031, 4.514, 4.242], [0.718, 7.449, 7.585], [4.492, 3.184, 7.558], [1.855, 1.326, 3.719], [8.312, 1.491, 10.364], [9.373, 8.042, 5.755], [10.021, 10.774, 4.173], [10.0, 2.043, 6.934], [2.909, 4.187, 3.963], [9.994, 2.732, 3.825], [7.393, 2.245, 4.796], [1.778, 2.255, 6.244], [2.739, 5.355, 0.805], [2.372, 3.092, 9.282], [9.138, 6.971, 8.482], [5.734, 6.847, 1.863], [5.307, 10.834, 8.099], [7.946, 4.173, 10.1]], "Zn": [[9.768, 2.74, 1.754], [0.399, 0.357, 2.837], [0.863, 5.239, 1.143]]}}, "run_times": ["melt and quench on the learned potential PET-MAD-S 1.6, 2 runs (101 atoms): 9,926 to 14,669 s each on 4 vCPUs (AMD EPYC).", "r²SCAN response to a field in our DFT code, 4 runs (101 to 103 atoms): 33 to 49 s each on one H100."]}